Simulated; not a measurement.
{"formula": "Cr3B4", "space_group": "Immm", "property": "relaxed structure and ground state", "method": {"name": "revPBE+D3", "program": "dft", "in_general": "The crystal is relaxed with density functional theory in a plane-wave PAW code, using revPBE+D3, with spin. That is revPBE, a GGA functional, with the D3(BJ) correction for dispersion forces. DFT starts from a learned potential's guess (PET-MAD or PET-OMat) where that lies near the starting structure, and from the starting structure too where the guess goes far. A few collinear magnetic orders are tried wherever a moment survives, and the relaxation keeps the starting symmetry unless such an order lowers it. All this is at 0 K, for perfectly ordered crystals, without zero-point energy, spin–orbit coupling or a Hubbard U."}, "structure": {"cell": {"a": 2.905, "b": 2.872, "c": 12.869}, "sites": [["Cr", "2a", 0, 0, 0], ["Cr", "4j", 0.5, 0, 0.1864], ["B", "4i", 0, 0, 0.4336], ["B", "4j", 0.5, 0, 0.3599]], "relaxed_in": "revPBE+D3", "starting_structure": "a measured one from the Crystallography Open Database", "before_relaxation": {"space_group": "Immm", "cell": {"a": 2.952, "b": 2.986, "c": 13.02}, "sites": [["Cr", "2a", 0, 0, 0], ["Cr", "4j", 0.5, 0, 0.1861], ["B", "4i", 0, 0, 0.4351], ["B", "4j", 0.5, 0, 0.3607]]}}, "values": {"volume_Å3_per_atom": 7.67, "density_g_per_cm3": 6.16, "formation_energy_eV_per_atom": -0.548, "band_gap_eV": 0.0, "magnetic_order": "none"}, "measured": ["Measured at an unlisted temperature: a = 2.952 Å, b = 2.986 Å and c = 13.020 Å (Acta Chemica Scandinavica, 1961; COD 1511725). The relaxed volume is 6.5% smaller. In the measured cell, the relaxed fractional coordinates put every atom within 0.02 Å of its measured place."], "notes_on_the_results": {"notes": ["Relaxed Cr₃B₄: space group Immm, 7 atoms in the primitive cell, 7.67 Å³ per atom, 6.16 g/cm³", "Neighbours: Cr1 has 12 B (8 at 2.21 and 4 at 2.31 Å) and 8 Cr (4 at 2.80, 2 at 2.87 and 2 at 2.91 Å). Cr2 has 7 B (2 at 2.11, 4 at 2.13 and 1 at 2.23 Å) and 10 Cr at 2.62 to 2.91 Å. B1 has 3 B (1 at 1.71 and 2 at 1.74 Å) and 6 Cr (2 at 2.11 and 4 at 2.21 Å). B2 has 2 B at 1.74 Å (114° apart) and 7 Cr (4 at 2.13, 1 at 2.23 and 2 at 2.31 Å).", "Formation energy: −0.548 eV per atom, from antiferromagnetic bcc Cr (space group Im-3m) and α-rhombohedral B (space group R-3m).", "Magnetism: no moments. No lower state came from starting with parallel or opposed spins.", "Band gap (revPBE+D3): none, so it is a metal. The density of states at the Fermi level, averaged over about 0.1 eV, is 0.63 per eV per atom."]}, "run_times": {"this_calculation": ["revPBE+D3 single point, 18 runs: from 3 s (7 atoms, 160 k-points, spin-polarised) to 9 s (14 atoms, 288 k-points, spin-polarised, light settings) on 4 vCPUs (AMD EPYC), summing to 1.9 min.", "revPBE+D3 single point, 2 runs (14 atoms, spin-polarised, light settings): 6 s (256 k-points) and 8 s (288 k-points) on 16 vCPUs (AMD EPYC).", "revPBE+D3 relaxation (7 atoms, 675 k-points, 7 steps): 7 s on 4 vCPUs (AMD EPYC).", "revPBE+D3 relaxation, 2 runs (14 atoms, 288 k-points, spin-polarised): 12 s (9 steps) and 15 s (8 steps) on 16 vCPUs (AMD EPYC).", "revPBE+D3 single point with band energies (7 atoms, 800 k-points, bands at 623 k-points): 9 s on 4 vCPUs (AMD EPYC).", "s-dftd3, D3 dispersion energies at several volumes (7 atoms): 1 s on 4 vCPUs (AMD EPYC).", "Together these used 20 vCPU-minutes."]}}